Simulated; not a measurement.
{"formula": "ZrSiO4", "space_group": "I4_1/a", "property": "vacancy", "of": {"defect": "Si vacancy", "charge": 0}, "method": {"name": "r²SCAN supercell, relaxed in a fixed cell", "program": "dft", "known_error": "In 25 pure metals the vacancy's energy was 0.3 eV from the measured one on average and up to 1.1 eV off, and five vacancies other than O's in compounds with a gap were 0.2 to 1.1 eV too low; no alloy or metallic compound was checked, and of magnetic compounds only two oxides, whose O vacancies were 0.3 and 0.9 eV too high."}, "notes": ["Those differ slightly, which adds to the error of any difference between the runs, and can by itself fail a check.", "It is in a supercell of 108 atoms that repeats every 10.5 Å.", "In the compound the chemical potential of Si is at most its element's, and wherever it is lower, the vacancy costs less by as much.", "Only the neutral defect was calculated, though in a crystal with a gap a charged one may cost less.", "The remaining notes are on the crystal's structure and ground state.", "The measured crystal that matches it was made under high pressure, and may be only metastable at normal pressure.", "A real form can lie above another if it is made at high pressure or temperature. DFT can also misrank two forms, as r²SCAN puts rutile above anatase, and hcp Co above bcc.", "The gap in r²SCAN is typically 20 to 30% too narrow, by our tests."], "structure": {"origin_choice": 2, "cell": {"a": 4.739, "c": 10.534}, "sites": [["Zr", "4a", 0, 0.25, 0.125], ["Si", "4b", 0, 0.25, 0.625], ["O", "16f", 0.1569, 0.0087, 0.2977]], "relaxed_in": "r²SCAN", "starting_structure": "a measured one from the Crystallography Open Database"}, "values": {"formation_energy_with_its_atom_put_in_its_element_eV": 13.47, "the_same_with_no_atom_moved_eV": 14.96, "element_as": "Si (space group Fd-3m)", "change_of_net_moment_muB": 0.0}, "ground_state": {"method": "r²SCAN", "program": "dft", "energy_above_hull_meV_per_atom": 69, "magnetic_order": "none"}, "notes_on_the_results": {"notes": ["Relaxing moves the nearest atoms: 4 O by between 1.22 Å inwards and 0.32 Å outwards. That counts only the distance from the site, and the whole move is up to 1.73 Å. The distances that shorten by 0.4 Å or more, to under 3.6 Å, are 1 O–O from 2.87 to 1.42 Å, 1 O–O from 2.60 to 1.43 Å, 1 O–Zr from 4.03 to 3.05 Å, 1 O–Zr from 4.10 to 3.23 Å, 1 O–Zr from 4.82 to 3.29 Å, 1 O–Zr from 4.00 to 3.53 Å and 3 more, which may include new bonds.", "The crystal's gap in r²SCAN is 4.75 eV, and the vacancy leaves 2.0 electrons in it, about 1.2 eV above the valence band, and 2.0 empty states in it, about 4.0 eV above the valence band. Further empty levels lie down to about 0.3 eV under the conduction band, and further filled levels lie up to about 0.3 eV above the valence band.", "A learned potential (PET-OMat) gave DFT its first guess. It also pushed the atoms around this vacancy to look for other minima, and found two low ones. One of those led DFT to the form that counts. Such a search can miss a still lower one. Four further starting structures for DFT had a new bond or two between the vacancy's anions. Those gave no clearly lower form. Each guess in which two O had paired was also relaxed with spin on them from its first step. That gave no clearly lower form. Also relaxed: the same site from a starting structure with spin from the first step on a guess's pair of O, 0.14 eV higher (its largest move is O's 1.02 Å, its shortest new contact is O–O at 1.31 Å and its highest filled level lies about 0.4 eV above the valence band); the same site from a starting structure with spin from the first step on a guess's pair of O, 0.25 eV higher (its largest move is O's 1.73 Å, its shortest new contact is O–O at 1.26 Å and its highest filled level lies about 0.5 eV above the valence band); the same site from another pushed guess, 0.47 eV higher (its largest move is O's 1.19 Å, its shortest new contact is O–O at 1.45 Å and its highest filled level lies about 0.9 eV above the valence band); the same site from a starting structure with bonded anions, 0.88 eV higher; the same site from the undistorted crystal, 0.95 eV higher; the same site from a starting structure with bonded anions, 5.44 eV higher.", "The remaining notes are on the crystal's structure and ground state.", "The crystal lies 69 meV per atom above another structure of this formula, a measured one (COD 9005518) in space group I4_1/amd."]}, "run_times": {"this_property": ["The learned potential PET-OMat, relaxations of a supercell with a vacancy (107 atoms, 1 defect position): 2.4 min on 16 vCPUs (AMD EPYC).", "r²SCAN relaxation in a fixed cell, 13 runs (2×2×2 k-mesh): from 34 s (107 atoms, 7 steps) to 23 min (107 atoms, spin-polarised, 13 steps) on 16 vCPUs, summing to 51 min.", "r²SCAN single point, 8 runs: from 6 s (12 atoms, 72 k-points) to 3.6 min (107 atoms, 2×2×2 k-mesh, spin-polarised) on 4 vCPUs, summing to 17 min.", "r²SCAN single point, 15 runs (107 atoms): from 18 s (2×2×2 k-mesh) to 7.2 min (3×3×3 k-mesh, spin-polarised) on 16 vCPUs, summing to 22 min.", "r²SCAN single point (107 atoms, 2×2×2 k-mesh, spin-polarised): 4.0 min on 16 vCPUs (Intel Xeon).", "Together these used 22 vCPU-hours.", "Its runs, timed or not, include those on the perfect crystal, but not any shared ones behind its element's energy."]}}